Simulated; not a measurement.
{"formula": "Cs2Pb2SeS2", "space_group": "C2/m", "property": "Bader charges", "method": {"name": "r²SCAN+rVV10, with Bader's analysis of the density", "program": "our DFT code", "known_error": "In our tests on over 100 crystals, our DFT code's and VASP's mean charges of an element differed by 0.01 e in the median, and by about 0.3 e at most, in perchlorates, where our DFT code's match a calculation with all the electrons."}, "notes": ["A Bader charge is not an oxidation state: in a salt it's usually smaller, and in an alloy it also counts how the atoms share the space.", "Our own script averages the atoms' charges, and gives any maximum of the density on a bond between two like atoms of a non-metal or metalloid to those atoms.", "The values leave out spin–orbit coupling.", "The remaining notes are on the crystal's structure and ground state.", "Without spin–orbit coupling, the gap in r²SCAN+rVV10 of a compound of Pb, Bi or Po can be far wider than the real one, as it is in PbTe and Bi₂Te₃.", "With spin–orbit coupling a gap in r²SCAN+rVV10 is usually too narrow, so it needn't be nearer the real one than the gap without."], "values": {"mean_charges_e": {"Cs": 0.79, "Pb": 0.79, "Se": -1.01, "S": -1.07}, "mean_basin_volumes_Å3": {"Cs": 37.6, "Pb": 29.3, "Se": 38.6, "S": 35.8}}, "structure": {"cell": {"a": 13.824, "b": 4.107, "c": 10.084, "beta": 121.57}, "sites": [["Cs", "4i", 0.443, 0, 0.6654], ["Pb", "4i", 0.231, 0, 0.1272], ["Se", "2a", 0, 0, 0], ["S", "4i", 0.1912, 0, 0.6684]], "relaxed_in": "r²SCAN+rVV10", "starting_structure": "a calculated one from the Alexandria database"}, "ground_state": {"method": "r²SCAN+rVV10", "program": "our DFT code", "energy_above_hull_meV_per_atom": 25, "magnetic_order": "none"}, "run_times": {"this_property": ["Our DFT code, r²SCAN+rVV10 single point with Bader charges (7 atoms, 180 k-points): 40 s on 4 vCPUs (Intel Xeon)."]}}